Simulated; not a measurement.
{"layers_of": "OH", "formula": "HO", "series": "Only the coverage changes.", "face": "Rh(100)", "about": "Part of a network of reactions for the thermal atomic layer deposition of Rh on itself. The slab was cut from the crystal at rev-vdW-DF2's lattice (a = 3.811 Å), and is 7.6 Å thick, with its lowest 60% of atoms held. In rev-vdW-DF2 its surface energy is 14% above that of the lowest face that was tried, (111). In rev-vdW-DF2's tests of this slab with Cl, CO and an adatom, a finer k-mesh than the energies' moved an energy of adsorption by up to 0.01 eV (0.6%), a wider cell (where the site was the same) by 0.007 eV (0.4%), and more held layers by 0.02 eV (1.1%), where the percentages are of those energies' mean size.", "method": "Plane-wave PAW DFT in our DFT code. rev-vdW-DF2 made the structures and vibrations, from starts that learned potentials proposed, and r²SCAN+rVV10, optB88-vdW and RPBE are single points on those structures. optB88-vdW is close kin to rev-vdW-DF2, so their agreement shows little. RPBE has no dispersion, so it binds large fragments too weakly, to the slab and to each other. A star marks what is adsorbed. Energies are electronic, with no zero-point energy unless they say so. PET-MAD ran with D3 dispersion. The slab is Rh80, with its lowest 48 atoms held, in a cell of 1.16 nm² by 22.5 Å, with a dipole correction. Its k-mesh is 2×2 shifted for structures and 3×3 for energies, which are extrapolated from a Gaussian smearing of 0.2 eV. Each energy had a search for lower electronic states. rev-vdW-DF2's also tested for a magnet, and the other methods have spin only where it found one. Each layer is the lowest that was found with every copy whole and touching the slab, and with no atom of the slab over about 1.8 Å from its site. It has to repeat with the cell, so an order that doesn't fit is missed. Copies may not come within bonding distance, of about 1.25 single bonds, except by metal, Si or B atoms, or as bare P. Nothing here tests a layer against breaking up, or against a compound of the film.", "known_errors": ["Against 9 binding energies of H, O and small molecules on Ru, Rh and Ir, derived from measurements, the mean absolute error was 0.33 eV (29% of the mean size) in rev-vdW-DF2, 0.49 (43%) in r²SCAN+rVV10, 0.33 (29%) in optB88-vdW and 0.29 (25%) in RPBE. In rev-vdW-DF2, all of them were too strong. RPBE's error is mostly that of NH₃ and two alkanes, which it binds too weakly or not at all. In rev-vdW-DF2, 7 differences between them of over 0.2 eV (0.61 on average) were 25% off, and 100% had the right sign. So rev-vdW-DF2 missed our pass mark (0.2 eV and 25%, with differences under 50% off and 85% right in sign). Trends between faces are barely tested. No measured case had a halogen, a precursor or a large ligand, or was on Mo or a compound.", "Against the 7 densest layers seen in vacuum on Ru and Rh, the mean absolute error was 0.10 of a layer (17% of the mean size) in rev-vdW-DF2, 0.14 (23%) in r²SCAN+rVV10, 0.10 (17%) in optB88-vdW and 0.08 (14%) in RPBE. Ours end where one more molecule binds by under 30 kT, partly at assumed temperatures, and Cl's and Br's were 56% and 31% too dense in rev-vdW-DF2, though slow sticking may limit the measured ones. Against 2 measured falls of binding with coverage on Ru, the mean absolute error was 0.18 eV (41% of the mean size) in rev-vdW-DF2, 0.15 (34%) in r²SCAN+rVV10, 0.18 (40%) in optB88-vdW and 0.07 (16%) in RPBE. So rev-vdW-DF2 met our pass mark (20% in the layers, and 0.2 eV and 50% in the falls). No measured case was of a large ligand, or on Mo or a compound.", "For 42 random fragments and faces, a search twice as long from another seed differed by 0.010 eV a copy on average over 216 counts (4% of their mean change with coverage), and 0.24 at worst, where no atom of the slab had moved by over 0.8 Å. Where one had, it was 0.037 eV a copy on average over 69 counts (11% of their mean change with coverage), and 0.23 at worst.", "In 54 random cases with no spin in the narrower cells, VASP's r²SCAN+rVV10 gave the changes in a copy's mean energy with coverage within 0.011 eV of this program's on average (2.4% of their mean size), and 0.05 eV at worst."], "search": "At each count the learned potential PET-MAD began 64 to 112 relaxations, of ordered and random arrangements and of changes to the lowest. Another learned potential also ranked the lowest, with short anneals. DFT relaxed up to 4 of each count, and a lower one may exist.", "reaction": "H2O(g) → OH* + 0.5 H2(g)", "how_to_read": "A further copy's energy is the mean for those added since the row before. Structures have z from the clean slab's highest atom. Distances between copies leave out H. Only the last listed copy vibrates, with everything else still, and it needn't be a typical one.", "clean_face_in_rev-vdW-DF2": {"sides_Å": [[10.78, 0.0], [0.0, 10.78]], "repeats_of_its_smallest_cell": 16, "work_function_eV": 5.37, "highest_atoms_Å": "Rh 1.35 1.35 -1.82; Rh 1.35 4.04 -1.82; Rh 1.35 6.74 -1.82; Rh 1.35 9.43 -1.82; Rh 4.04 1.35 -1.82; Rh 4.04 4.04 -1.82; Rh 4.04 6.74 -1.82; Rh 4.04 9.43 -1.82; Rh 6.74 1.35 -1.82; Rh 6.74 4.04 -1.82; Rh 6.74 6.74 -1.82; Rh 6.74 9.43 -1.82; Rh 9.43 1.35 -1.82; Rh 9.43 4.04 -1.82; Rh 9.43 6.74 -1.82; Rh 9.43 9.43 -1.82; Rh 0.00 0.00 0.00; Rh 0.00 2.70 0.00; Rh 0.00 5.39 0.00; Rh 0.00 8.09 0.00; Rh 2.70 0.00 0.00; Rh 2.70 2.70 0.00; Rh 2.70 5.39 0.00; Rh 2.70 8.09 0.00; Rh 5.39 0.00 0.00; Rh 5.39 2.70 0.00; Rh 5.39 5.39 0.00; Rh 5.39 8.09 0.00; Rh 8.09 0.00 0.00; Rh 8.09 2.69 0.00; Rh 8.08 5.39 0.00; Rh 8.09 8.09 0.00"}, "layers": [{"copies": 1, "per_nm²": 0.9, "each_further_copy_eV": {"rev-vdW-DF2": -0.31, "r²SCAN+rVV10": -0.45, "optB88-vdW": -0.36, "RPBE": 0.13, "range": "0.58 eV, 186% of their mean size (0.14 eV without RPBE)", "signs": "differ, but only by RPBE's"}, "in_rev-vdW-DF2": {"copies_by_their_bonds": {"O to 2 Rh": 1}, "bonds_to_the_slab_Å": {"O–Rh": "2.08"}, "mean_bader_charge_e": -0.42, "work_function_eV": 5.27, "largest_move_of_a_slab_atom_Å": 0.1, "the_last_copy's_wavenumbers_cm-1": "106 301 405 628 718 3582", "structure_Å": "O 9.43 10.84 1.61; H 9.43 9.98 2.08"}}, {"copies": 4, "per_nm²": 3.4, "each_further_copy_eV": {"rev-vdW-DF2": -0.63, "r²SCAN+rVV10": -0.78, "optB88-vdW": -0.67, "RPBE": -0.09, "range": "0.69 eV, 127% of their mean size (0.15 eV without RPBE)", "signs": "agree"}, "mean_of_all_copies_eV": {"rev-vdW-DF2": -0.55, "r²SCAN+rVV10": -0.7, "optB88-vdW": -0.59, "RPBE": -0.03}, "in_rev-vdW-DF2": {"copies_by_their_bonds": {"O to 2 Rh": 4}, "bonds_to_the_slab_Å": {"O–Rh": "2.09"}, "to_the_nearest_other_copy_Å": "2.69 to 2.70", "mean_bader_charge_e": -0.42, "work_function_eV": 5.16, "largest_move_of_a_slab_atom_Å": 0.09, "the_last_copy's_wavenumbers_cm-1": "243 313 409 871 890 3326", "structure_Å": "O 9.43 2.69 1.58; H 9.43 1.78 1.99; O 9.43 8.08 1.58; H 9.43 7.17 1.99; O 9.43 5.38 1.58; H 9.43 4.48 1.99; O 9.43 10.77 1.58; H 9.43 9.87 1.99"}}, {"copies": 6, "per_nm²": 5.2, "each_further_copy_eV": {"rev-vdW-DF2": -0.41, "r²SCAN+rVV10": -0.56, "optB88-vdW": -0.45, "RPBE": 0.07, "range": "0.63 eV, 169% of their mean size (0.15 eV without RPBE)", "signs": "differ, but only by RPBE's"}, "mean_of_all_copies_eV": {"rev-vdW-DF2": -0.5, "r²SCAN+rVV10": -0.65, "optB88-vdW": -0.54, "RPBE": 0.0}, "in_rev-vdW-DF2": {"copies_by_their_bonds": {"O to 2 Rh": 6}, "bonds_to_the_slab_Å": {"O–Rh": "2.05 to 2.10"}, "to_the_nearest_other_copy_Å": "2.64 to 2.70", "mean_bader_charge_e": -0.42, "work_function_eV": 5.0, "largest_move_of_a_slab_atom_Å": 0.08, "the_last_copy's_wavenumbers_cm-1": "242 314 412 879 886 3331", "structure_Å": "O 4.04 10.77 1.58; H 4.04 9.85 1.95; O 4.04 8.13 1.64; H 4.04 7.29 2.14; O 9.43 2.69 1.58; H 9.43 1.79 1.99; O 9.43 8.07 1.59; H 9.43 7.16 1.99; O 9.43 5.38 1.58; H 9.43 4.48 1.98; O 9.43 10.78 1.59; H 9.43 9.87 1.99"}}, {"copies": 8, "per_nm²": 6.9, "each_further_copy_eV": {"rev-vdW-DF2": -0.66, "r²SCAN+rVV10": -0.81, "optB88-vdW": -0.7, "RPBE": -0.11, "range": "0.70 eV, 123% of their mean size (0.15 eV without RPBE)", "signs": "agree"}, "mean_of_all_copies_eV": {"rev-vdW-DF2": -0.54, "r²SCAN+rVV10": -0.69, "optB88-vdW": -0.58, "RPBE": -0.03}, "in_rev-vdW-DF2": {"copies_by_their_bonds": {"O to 2 Rh": 8}, "bonds_to_the_slab_Å": {"O–Rh": "2.08 to 2.09"}, "to_the_nearest_other_copy_Å": "2.69 to 2.70", "mean_bader_charge_e": -0.42, "work_function_eV": 4.94, "largest_move_of_a_slab_atom_Å": 0.06, "the_last_copy's_wavenumbers_cm-1": "244 314 415 886 888 3322", "structure_Å": "O 4.04 10.77 1.59; H 4.04 9.87 1.99; O 4.04 5.39 1.59; H 4.04 4.48 1.99; O -1.35 5.38 1.59; H -1.35 4.48 1.99; O 4.04 2.69 1.59; H 4.04 1.78 1.99; O 4.04 8.08 1.59; H 4.04 7.17 1.99; O 9.43 2.69 1.59; H 9.43 1.78 1.99; O 9.43 8.08 1.59; H 9.43 7.17 1.99; O 9.43 10.78 1.59; H 9.43 9.87 1.99"}}, {"copies": 10, "per_nm²": 8.6, "each_further_copy_eV": {"rev-vdW-DF2": 0.25, "r²SCAN+rVV10": 0.09, "optB88-vdW": 0.19, "RPBE": 0.75, "range": "0.66 eV, 206% of their mean size (0.16 eV without RPBE)", "signs": "agree"}, "mean_of_all_copies_eV": {"rev-vdW-DF2": -0.38, "r²SCAN+rVV10": -0.53, "optB88-vdW": -0.43, "RPBE": 0.13}, "in_rev-vdW-DF2": {"copies_by_their_bonds": {"O to 2 Rh": 10}, "bonds_to_the_slab_Å": {"O–Rh": "2.04 to 2.11"}, "to_the_nearest_other_copy_Å": "2.69 to 2.86", "mean_bader_charge_e": -0.42, "work_function_eV": 4.83, "largest_move_of_a_slab_atom_Å": 0.14, "the_last_copy's_wavenumbers_cm-1": "235 334 433 901 903 3305", "structure_Å": "O 4.21 10.79 1.62; H 4.19 9.87 2.00; O 4.21 5.39 1.62; H 4.19 4.48 2.00; O 1.35 5.35 1.69; H 1.35 4.44 2.05; O 1.35 -0.04 1.69; H 1.35 -0.96 2.05; O 4.06 2.71 1.60; H 4.08 1.81 2.01; O 4.06 8.10 1.60; H 4.08 7.20 2.01; O 9.42 2.71 1.60; H 9.40 1.81 2.01; O 9.42 8.10 1.60; H 9.40 7.20 2.01; O 9.27 5.40 1.62; H 9.28 4.48 2.00; O 9.27 10.79 1.62; H 9.28 9.87 2.00"}}, {"copies": 12, "per_nm²": 10.3, "each_further_copy_eV": {"rev-vdW-DF2": 0.01, "r²SCAN+rVV10": -0.16, "optB88-vdW": -0.04, "RPBE": 0.58, "range": "0.74 eV, 375% of their mean size (0.17 eV without RPBE)", "signs": "differ, but only by RPBE's"}, "mean_of_all_copies_eV": {"rev-vdW-DF2": -0.32, "r²SCAN+rVV10": -0.47, "optB88-vdW": -0.36, "RPBE": 0.2}, "in_rev-vdW-DF2": {"copies_by_their_bonds": {"O to 2 Rh": 12}, "bonds_to_the_slab_Å": {"O–Rh": "2.04 to 2.12"}, "to_the_nearest_other_copy_Å": "2.65 to 2.71", "mean_bader_charge_e": -0.42, "work_function_eV": 4.71, "largest_move_of_a_slab_atom_Å": 0.13, "the_last_copy's_wavenumbers_cm-1": "199 328 369 680 690 3594", "structure_Å": "O 1.35 8.06 1.65; H 1.35 7.13 1.99; O 9.59 10.81 1.62; H 9.54 9.91 2.04; O 3.89 10.81 1.62; H 3.94 9.91 2.04; O 9.27 8.11 1.62; H 9.28 7.20 2.02; O 4.21 8.11 1.62; H 4.20 7.20 2.02; O 9.60 2.72 1.63; H 9.58 1.80 2.02; O 3.87 2.72 1.63; H 3.89 1.80 2.02; O 1.35 5.41 1.68; H 1.35 4.54 2.14; O 9.27 5.40 1.63; H 9.34 4.48 2.01; O 4.20 5.40 1.63; H 4.14 4.48 2.01; O 6.74 10.74 1.63; H 6.74 11.66 2.00; O 6.74 2.61 1.69; H 6.74 3.45 2.18"}}, {"copies": 14, "per_nm²": 12.0, "each_further_copy_eV": {"rev-vdW-DF2": 0.24, "r²SCAN+rVV10": 0.1, "optB88-vdW": 0.21, "RPBE": 0.9, "range": "0.80 eV, 221% of their mean size (0.14 eV without RPBE)", "signs": "agree"}, "mean_of_all_copies_eV": {"rev-vdW-DF2": -0.24, "r²SCAN+rVV10": -0.39, "optB88-vdW": -0.28, "RPBE": 0.3}, "in_rev-vdW-DF2": {"copies_by_their_bonds": {"O to 2 Rh": 14}, "bonds_to_the_slab_Å": {"O–Rh": "2.03 to 2.13"}, "to_the_nearest_other_copy_Å": "2.64 to 2.70", "mean_bader_charge_e": -0.41, "work_function_eV": 4.61, "largest_move_of_a_slab_atom_Å": 0.12, "the_last_copy's_wavenumbers_cm-1": "230 357 395 890 897 3326", "structure_Å": "O 8.02 9.43 1.65; H 8.93 9.41 2.05; O 2.64 9.43 1.65; H 3.55 9.43 2.05; O 0.01 1.53 1.63; H 0.93 1.53 2.01; O 10.85 6.57 1.63; H 9.94 6.63 2.02; O 2.75 6.56 1.62; H 1.84 6.57 2.02; O 8.13 1.36 1.64; H 9.06 1.36 2.00; O 2.68 1.53 1.63; H 3.58 1.53 2.04; O 8.18 6.73 1.65; H 7.28 6.72 2.05; O 5.33 9.42 1.65; H 6.24 9.42 2.04; O 5.47 6.72 1.65; H 4.56 6.68 2.05; O 5.41 1.35 1.65; H 6.34 1.36 2.02; O 7.94 4.05 1.68; H 8.77 4.05 2.19; O 5.30 4.04 1.62; H 6.23 4.05 1.99; O 10.72 9.43 1.65; H 11.63 9.43 2.05"}}, {"copies": 16, "per_nm²": 13.8, "each_further_copy_eV": {"rev-vdW-DF2": 0.27, "r²SCAN+rVV10": 0.12, "optB88-vdW": 0.24, "RPBE": 0.93, "range": "0.81 eV, 208% of their mean size (0.15 eV without RPBE)", "signs": "agree"}, "mean_of_all_copies_eV": {"rev-vdW-DF2": -0.17, "r²SCAN+rVV10": -0.33, "optB88-vdW": -0.22, "RPBE": 0.38}, "in_rev-vdW-DF2": {"copies_by_their_bonds": {"O to 2 Rh": 16}, "bonds_to_the_slab_Å": {"O–Rh": "2.07 to 2.08"}, "to_the_nearest_other_copy_Å": "2.69 to 2.70", "mean_bader_charge_e": -0.41, "work_function_eV": 4.52, "largest_move_of_a_slab_atom_Å": 0.08, "the_last_copy's_wavenumbers_cm-1": "224 380 397 883 915 3335", "structure_Å": "O 7.95 9.42 1.64; H 8.85 9.41 2.06; O 2.56 9.42 1.64; H 3.46 9.41 2.06; O 0.07 1.35 1.65; H 1.00 1.35 2.01; O 10.95 6.74 1.64; H 10.05 6.74 2.06; O 2.86 6.74 1.64; H 1.96 6.74 2.06; O 8.16 1.35 1.65; H 9.08 1.35 2.01; O 2.77 1.35 1.65; H 3.69 1.35 2.01; O 8.25 6.74 1.64; H 7.35 6.74 2.06; O -0.14 4.05 1.64; H 0.76 4.06 2.06; O 5.25 9.42 1.64; H 6.16 9.41 2.06; O 5.56 6.74 1.64; H 4.66 6.74 2.06; O 5.46 1.35 1.65; H 6.39 1.35 2.01; O 2.56 4.05 1.64; H 3.46 4.06 2.06; O 7.95 4.05 1.64; H 8.85 4.06 2.06; O 5.25 4.05 1.64; H 6.16 4.06 2.06; O 10.64 9.42 1.64; H 11.54 9.41 2.06"}}], "denser_layers": "With 17 copies PET-MAD's relaxations left no such layer: two copies came within bonding distance (32 starts). DFT didn't try that count. So the last row is where the search ended, and a real layer may saturate before or after it.", "unevenness": "In rev-vdW-DF2 these counts lie above patches of a thinner and a denser layer: 6 (0.25 eV a cell), 10 (0.24 eV a cell). Either the copies gather into islands, or the cell or the search missed a lower arrangement.", "whether_the_methods_agree_on_further_copies": {"margin_eV": 0.05, "on_each_member's_sign": {"agree": 5, "disagree": 3}, "on_each_pair's_order": {"agree": 24, "disagree": 0, "too_close_to_tell": 4}}, "run_times": ["a search for a fragment's layers with the learned potential PET-MAD (116 atoms): 4,689 s on 16 vCPUs (Intel Xeon).", "anneals by molecular dynamics, and relaxations with a learned potential, and not DFT, 8 runs (82 to 112 atoms): 81 to 170 s each on one shared H100.", "relaxations with a learned potential, and not DFT, 8 runs (82 to 112 atoms): 1 to 2 s each on one shared H100.", "rev-vdW-DF2 relaxation of a slab in our DFT code, 30 runs (80 to 112 atoms): 53 to 734 s each on 16 vCPUs (AMD EPYC, Intel Xeon).", "rev-vdW-DF2 single point on a slab in our DFT code, with a search for lower electronic states, 10 runs (80 to 112 atoms): 26 to 1,175 s each on 16 vCPUs (AMD EPYC, Intel Xeon).", "r²SCAN+rVV10 single point on a slab in our DFT code, with a search for lower electronic states, 9 runs (80 to 112 atoms): 185 to 528 s each on 16 vCPUs (AMD EPYC, Intel Xeon).", "optB88-vdW single point on a slab in our DFT code, with a search for lower electronic states, 9 runs (80 to 112 atoms): 60 to 282 s each on 16 vCPUs (AMD EPYC, Intel Xeon).", "RPBE single point on a slab in our DFT code, with a search for lower electronic states, 9 runs (80 to 112 atoms): 41 to 82 s each on 16 vCPUs (AMD EPYC, Intel Xeon).", "rev-vdW-DF2 force constants of an adsorbate by finite differences in our DFT code, 8 runs (82 to 112 atoms): 198 to 696 s each on 16 vCPUs (AMD EPYC, Intel Xeon)."]}